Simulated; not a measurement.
{"formula": "Ba3LaIr2O9", "space_group": "C2/c", "property": "band gap", "method": {"name": "HSE06, without phonons or spin–orbit coupling", "program": "dft", "known_error": "We have no test on such magnets, and in our tests on 44 magnetic insulators of 3d metals HSE06 missed the measured gap by 0.7 eV on average."}, "notes": ["The least direct gap is taken within one spin.", "In our tests on eight semiconductors of Ru or Ir, HSE06's gaps were 0.3 eV wider than measured on average, and r²SCAN's were the nearer in six.", "HSE06 with spin–orbit coupling isn't set up here for magnets.", "Spin–orbit coupling, which is left out, may change this gap.", "An atomic sphere holds only a third to three quarters of a 4d or 5d ion's spin.", "Coordinates of k are in the reciprocal axes of the conventional cell.", "The remaining notes are on the crystal's structure and ground state.", "Without a U, r²SCAN can turn an insulating oxide or halide with moments into a metal.", "r²SCAN can give a metal moments that are too large, or that the real one lacks, and can choose the wrong order."], "caution": "Some of these results are doubtful; see the notes after them.", "structure": {"cell": {"a": 5.97, "b": 10.305, "c": 15.022, "beta": 91.07}, "sites": [["Ba", "4e", 0, 0.0017, 0.25], ["Ba", "8f", 0.0047, 0.3338, 0.6022], ["La", "4a", 0, 0, 0], ["Ir", "8f", 0.0103, 0.3336, 0.1678], ["O", "4e", 0, 0.4923, 0.25], ["O", "8f", 0.0207, 0.1779, 0.0951], ["O", "8f", 0.2083, 0.4082, 0.415], ["O", "8f", 0.2386, 0.2569, 0.2564], ["O", "8f", 0.252, 0.4093, 0.1]], "relaxed_in": "r²SCAN", "starting_structure": "a calculated one from the Materials Project"}, "values": {"band_gap_eV": 0.17, "gap_type": "indirect", "valence_top_at": "zone-boundary point k = (0, 1, 0)", "conduction_bottom_at": "Γ", "least_direct_gap_eV": 0.39, "least_direct_gap_at": "Γ", "band_gap_with_spin_orbit_eV": null, "sizes_of_the_largest_moments_within_atomic_spheres_μB": {"Ir": 0.2, "O": 0.14}}, "ground_state": {"method": "r²SCAN", "program": "dft", "energy_above_hull_meV_per_atom": 0, "band_gap_eV": 0.0, "band_gap_with_spin_orbit_eV": 0.0, "magnetic_order": "ferromagnetic", "kind_of_order_is_decided_in_this_method": false}, "notes_on_the_results": {"notes": ["Both edges belong to the minority spin.", "HSE06 can hold up moments and open a false gap in a compound of a 4d or 5d metal that is really a metal, as many ruthenates and molybdates are.", "The remaining notes are on the crystal's structure and ground state.", "The magnetic order is undecided, since the lowest states are too close to rank with confidence."]}, "run_times": {"this_property": ["HSE06 single point with band energies, 2 runs (30 atoms, 30 k-points, spin-polarised): 92 s (bands at 5 k-points) and 1.8 min (bands at 9 k-points) on 32 vCPUs (AMD EPYC).", "PBEsol+U single point (30 atoms, 9 k-points, spin-polarised): 21 s on 4 vCPUs (AMD EPYC).", "HSE06 single point (30 atoms, 30 k-points, spin-polarised): 33 min on 32 vCPUs (AMD EPYC).", "Together these used 20 vCPU-hours."]}}